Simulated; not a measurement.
{"formula": "CaAlSiN3", "space_group": "Cc", "property": "an insulator's quasiparticle gap, as photoemission measures it", "method": {"name": "G₀W₀, starting from the crystal as relaxed in r²SCAN", "program": "dft", "settings": {"start": "PBE"}, "as_run": ["G₀W₀ from PBE, by the DFT code, on the structure that r²SCAN relaxed in the DFT code, with the screening's full dependence on frequency and without spin–orbit coupling or phonons."], "by_quantity": ["band gap, least direct gap: G₀W₀ from PBE"], "in_general": "One step of many-body perturbation theory corrects a starting functional's band edges for screened exchange and correlation. Excitons, phonons and spin–orbit coupling, which usually lower absorption edges, are left out. Started from r²SCAN it averaged 0.1 eV above 24 simple solids' measured gaps, and started from HSE06 0.3, scattering by 0.2. From r²SCAN, shallow filled d levels left gaps too narrow, by 1.4 eV in CuCl and 0.5 in ZnO, probably partly because our basis is incomplete. The DFT code calculates the quasiparticle levels. Our own scripts extrapolate them in plane waves and k-points, interpolate the corrections onto the crystal's denser bands, and for heavy atoms may estimate spin–orbit coupling from its effect in r²SCAN.", "caveats": ["One step of GW depends on its start. From PBE it usually leaves gaps too narrow, most with shallow filled d levels, or where it more than doubles PBE's gap.", "Al and Si are usually mixed on one site. Here they are ordered, in Cc."]}, "notes": ["G₀W₀ from PBE, by the DFT code, on the structure that r²SCAN relaxed in the DFT code, with the screening's full dependence on frequency and without spin–orbit coupling or phonons."], "caution": "Some of these results are doubtful; see the notes after them.", "structure": {"cell": {"a": 9.85, "b": 5.648, "c": 5.041, "beta": 90.12}, "sites": [["Ca", "4a", 0, 0.1874, 0], ["Al", "4a", 0.1765, 0.3407, 0.4675], ["Si", "4a", 0.3278, 0.1569, 0.9725], ["N", "4a", -0.0051, 0.2535, 0.5072], ["N", "4a", 0.2164, 0.3604, 0.1046], ["N", "4a", 0.2921, 0.1157, 0.6307]], "relaxed_in": "r²SCAN", "starting_structure": "a guess, made by putting its elements into the structure of NaSi2N3 from the Materials Project"}, "values": {"band_gap_by_G₀W₀_from_PBE_in_eV": 5.41, "least_direct_gap_by_G₀W₀_from_PBE_in_eV": 5.45, "excess_of_the_least_direct_gap_over_the_band_gap_by_G₀W₀_from_PBE_in_eV": 0.04}, "notes_on_the_results": {"notes": ["Band gap by G₀W₀: 5.41 eV, indirect, from a point near k = (0, 0, 0.17) to Γ. At their nearest, the two edges' k-points lie 0.21 Å⁻¹ apart. The least direct gap is 5.45 eV, at Γ. Here k is in the reciprocal axes of the conventional cell.", "In PBE, G₀W₀'s two edge states lie 3.37 eV apart. With bare exact exchange in place of PBE's exchange and correlation they would lie 12.6 eV apart, so screening takes back 7.2 eV. The quasiparticles' weights Z are 0.78 at the top and 0.82 at the bottom.", "Convergence: 48 k-points, with the screening and the empty bands cut off at 100 eV, give an unconverged 5.08 eV. Extrapolating the mesh, from 32 and 48 points, changes that by 0.00 eV. Extrapolating the basis, by runs with harder PAW files and cutoffs of up to 260 eV on a coarser mesh, and by a remainder that is fitted to higher cutoffs in small cells, changes it by +0.34 eV. An edge lies between the mesh's points, where the correction is interpolated. The numerical error is about ±0.07 eV, mostly from the basis."], "on_the_method": {"caveats": ["An edge lies between the mesh's points, where the correction is interpolated. The numerical error is about ±0.07 eV, mostly from the basis."], "uncertainty_of_the_calculation": {"band gap": "0.07 eV"}}}, "run_times": {"this_calculation": ["G₀W₀@PBE quasiparticle energies with their ground state, 5 runs (12 atoms): from 30 s (6 k-points, 350 bands, 100 eV screening cutoff) to 6.3 min (48 k-points, 350 bands, 100 eV screening cutoff) on 4 vCPUs (AMD EPYC), summing to 13 min.", "G₀W₀@PBE quasiparticle energies with their ground state (12 atoms, 6 k-points, 1,375 bands, 260 eV screening cutoff): 3.3 min on 16 vCPUs (AMD EPYC).", "r²SCAN single point with band energies (12 atoms, 72 k-points, bands at 19 k-points): 7 s on 4 vCPUs (AMD EPYC).", "Together these used 1.7 vCPU-hours."]}}